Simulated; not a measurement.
{"formula": "Pd8InGa2", "space_group": "Immm", "property": "plasma frequency and Fermi velocity", "method": {"name": "r²SCAN", "program": "The DFT code and BoltzTraP2 26.3.1", "known_error": "In our tests on 28 metals, its plasma frequencies missed the measured ones by 13% in the median and were mostly too high, most of all in the magnets Fe and FeSn, at 1.7 and 2.6 times the measured."}, "notes": ["BoltzTraP2 interpolated the bands from 1513 irreducible k-points. The sums over the Fermi surface are at 300 K, without spin–orbit coupling. The plasma frequency is Drude's, unscreened. All electrons are taken to have one mean free path λ, which isn't calculated. Correlations that make electrons heavier are left out."], "structure": {"cell": {"a": 4.069, "b": 6.884, "c": 12.197}, "sites": [["Pd", "4g", 0, 0.3027, 0], ["Pd", "4i", 0, 0, 0.1509], ["Pd", "8l", 0, 0.2215, 0.3358], ["In", "2b", 0, 0.5, 0.5], ["Ga", "4j", 0.5, 0, 0.3148]], "relaxed_in": "r²SCAN", "starting_structure": "a calculated one from the Alexandria database"}, "values": {"plasma_frequency_eV": 4.92, "rms_fermi_velocity_1e5_m_per_s": 6.83, "resistivity_times_mean_free_path_1e-16_ohm_m2": 14.7, "lowest_plasma_frequency_eV": 4.65, "highest_plasma_frequency_eV": 5.07, "resistivity_times_mean_free_path_along_best_axis_1e-16_ohm_m2": 13.6, "resistivity_times_mean_free_path_along_worst_axis_1e-16_ohm_m2": 16.2}, "ground_state": {"method": "r²SCAN", "program": "dft", "energy_above_hull_meV_per_atom": 36, "magnetic_order": "none"}, "notes_on_the_results": {"notes": ["The plasma frequency is 5.07 eV along a, 5.04 along b and 4.65 along c, with a root mean square of 4.92. On their own k-mesh, these sums have 0.31 states per eV and atom at the Fermi level.", "The resistivity times λ is 13.6 × 10⁻¹⁶ Ω m² along b, 14.6 along a and 16.2 along c, with a harmonic mean of 14.7."]}, "run_times": {"this_property": ["r²SCAN single point with band energies, 8 runs (11 atoms, 300 k-points): from 14 s (bands at 221 k-points) to 44 s (bands at 560 k-points) on 16 vCPUs (Intel Xeon), summing to 4.0 min.", "BoltzTraP2, band interpolation and Boltzmann transport, 4 runs (11 atoms, 5 bands): from 7 s (93 irreducible k-points) to 14 s (1,513 irreducible k-points) on 4 vCPUs (Intel Xeon), summing to 38 s.", "Together these used 67 vCPU-minutes."]}}